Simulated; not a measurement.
{"formula": "RbBaPS4", "space_group": "Pnma", "property": "band gap under pressure", "method": {"name": "r²SCAN+rVV10, from cells of slightly less and more volume with the shape and atoms relaxed, at 0 K", "program": "dft", "known_error": "In our tests of r²SCAN on nine mostly stiff crystals without moments, the gap's dE/d ln V was on average 1.0 eV from the measured one and its dE/dP 7 meV per GPa, though a soft crystal's error per GPa can be many times that."}, "notes": ["The remaining notes are on the crystal's structure and ground state.", "The gap in r²SCAN+rVV10 is typically 20 to 30% too narrow, by our tests."], "structure": {"cell": {"a": 11.433, "b": 6.711, "c": 10.051}, "sites": [["Rb", "4c", 0.0853, 0.25, 0.1558], ["Ba", "4c", 0.1496, 0.25, 0.6041], ["P", "4c", 0.3153, 0.25, 0.892], ["S", "4c", 0.4095, 0.25, 0.0658], ["S", "4c", 0.4202, 0.25, 0.7266], ["S", "8d", 0.213, 0.0018, 0.8831]], "relaxed_in": "r²SCAN+rVV10", "starting_structure": "a calculated one from the Materials Project"}, "values": {"gap_slope_with_pressure_meV_per_GPa": -97.5, "gap_slope_with_log_volume_eV": 2.33, "least_direct_gap_slope_with_log_volume_eV": 2.18, "hydrostatic_bulk_modulus_GPa": 23.9}, "ground_state": {"method": "r²SCAN+rVV10", "program": "dft", "energy_above_hull_meV_per_atom": 0, "band_gap_eV": 2.52, "magnetic_order": "none"}, "notes_on_the_results": {"notes": ["With 2% less and more volume (steps of 0.02 in ln V), and the shape and atoms relaxed, the pressure changes by +0.51 and −0.44 GPa, which is a bulk modulus of 23.9 GPa. Each 1% of volume changes a by 0.53%, b by 0.29% and c by 0.18%.", "The r²SCAN+rVV10 gap changes by −45 meV when squeezed and by +48 meV when stretched, so dE/d ln V is 2.33 eV and dE/dP is −97.5 meV per GPa.", "The least direct gap changes by −42 meV when squeezed and by +45 meV when stretched, so its dE/d ln V is 2.18 eV and its dE/dP is −91.4 meV per GPa."]}, "run_times": {"this_property": ["r²SCAN+rVV10 relaxation in a fixed cell, 8 runs (28 atoms, 54 k-points): from 22 s (4 steps) to 42 s (6 steps) on 16 vCPUs (AMD EPYC), summing to 3.9 min.", "r²SCAN+rVV10 single point with band energies, 3 runs (28 atoms, 12 k-points, bands at 20 k-points): 11 to 14 s each on 16 vCPUs (AMD EPYC), summing to 37 s.", "Together these used 72 vCPU-minutes."]}}